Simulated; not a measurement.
{"formula": "CrRu2Ir", "space_group": "Pnma", "property": "magnetic ground state among collinear orders", "method": {"name": "r²SCAN", "program": "dft", "known_error": "On metals of V to Ni other than oxides and halides in our tests, it told rightly whether a magnet has a net moment or is an antiferromagnet in 82 of 96, made strong magnets' net moments 14% too large on average, and gave moments to 13 of 22 that have no magnetic order. Its competing phases and elements may have used any of our builds. Put on one zero, their energies agreed within 0.13 meV per atom in nine of ten, but about one magnetic run in fifty ended in another state."}, "notes": ["The moments are spins alone, and a site's is that within a sphere whose radius is about 0.4 of its atom's shortest bond.", "A label such as Ru1 counts that element's sites, in the structure's order.", "The values with spin–orbit coupling rest on a further run, with no atom moved and the spins started along c. All the others leave it out.", "r²SCAN puts the magnetic metals Cr, Fe and Co too low in energy beside many of their compounds, so one that has been made can seem unstable, most of all where that element is among its competing phases.", "Plain r²SCAN's moments in the antiferromagnetic metals that we tested were about right where the measured ones are large, but 1 to 2 μB too high where those are about 2 μB or less. Plain r²SCAN also gives moments, small or large, to many metals that have no magnetic order."], "caution": "Some of these results are doubtful; see the notes after them.", "values": {"magnetic_order": "antiferromagnetic", "kind_of_order_is_decided_in_this_method": true, "net_moment_μB_per_formula_unit": 0.0, "site_moments_μB": {"Cr": [2.12, -2.12], "Ru1": [0.41, -0.41], "Ir": [0.07, -0.07]}, "with_spin_orbit": {"sizes_of_spin_moments_μB": {"Cr": 2.11, "Ru": {"from": 0.01, "to": 0.4}}}, "without_it_on_the_same_k_points": {"sizes_of_spin_moments_μB": {"Cr": 2.12, "Ru": {"from": 0.0, "to": 0.4}}}, "list_of_orders": [{"order": "the ground state's order (spins opposed in all of the Cr–Cr pairs at 2.71 Å, none at 4.27 Å and none at 4.62 Å)", "energy_meV_per_magnetic_atom": -62}, {"order": "spins opposed in all of the Cr–Cr pairs at 2.71 Å, all at 4.27 Å and half at 4.62 Å", "energy_meV_per_magnetic_atom": -45}, {"order": "spins opposed in all of the Cr–Cr pairs at 2.71 Å, none at 4.27 Å and all at 4.62 Å", "energy_meV_per_magnetic_atom": -35}, {"order": "spins opposed in half of the Cr–Cr pairs at 2.71 Å, all at 4.27 Å and half at 4.62 Å", "energy_meV_per_magnetic_atom": -34}, {"order": "parallel spins on Cr with Ru2 opposed", "energy_meV_per_magnetic_atom": 0}]}, "structure": {"cell": {"a": 4.674, "b": 4.275, "c": 10.778}, "sites": [["Cr", "4c", 0.0823, 0.25, 0.1872], ["Ru", "4c", 0.0849, 0.25, 0.9364], ["Ru", "4c", 0.0822, 0.25, 0.688], ["Ir", "4c", 0.0834, 0.25, 0.4354]], "relaxed_in": "r²SCAN", "starting_structure": "a calculated one from the Alexandria database"}, "ground_state": {"method": "r²SCAN", "program": "dft", "energy_above_hull_meV_per_atom": 99}, "notes_on_the_results": {"notes": ["By their coarse meshes of k-points, the list's energies can be several meV off.", "Spins are opposed in all of the Cr–Cr pairs at 2.70 Å. The spins form (001) layers 1.4 to 4.0 Å apart, two up and two down.", "This is the lowest state found from 17 collinear starts. The list's distances and energies, per Cr, are from rougher runs with fewer k-points, on the structure relaxed from parallel spins. With the two compared states relaxed and with the full k-points, this state lies 66 meV per Cr below the state whose large Cr spins are parallel. The list leaves out further states, from −23 up."]}}